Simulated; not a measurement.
{"formula": "Hf2Co2In", "space_group": "P4/mbm", "property": "magnetic ground state among collinear orders", "method": {"name": "r²SCAN", "program": "dft", "known_error": "On metals of V to Ni other than oxides and halides in our tests, it told rightly whether a magnet has a net moment or is an antiferromagnet in 82 of 96, made strong magnets' net moments 14% too large on average, and gave moments to 13 of 22 that have no magnetic order. Its competing phases and elements may have used any of our builds. Put on one zero, their energies agreed within 0.13 meV per atom in nine of ten, but about one magnetic run in fifty ended in another state."}, "notes": ["The moments are spins alone, and a site's is that within a sphere whose radius is about 0.4 of its atom's shortest bond.", "The values with spin–orbit coupling rest on a further run, with no atom moved and the spins started along c. All the others leave it out.", "r²SCAN puts the magnetic metals Cr, Fe and Co too low in energy beside many of their compounds, so one that has been made can seem unstable, most of all where that element is among its competing phases.", "Plain r²SCAN's moments in the antiferromagnetic metals that we tested were about right where the measured ones are large, but 1 to 2 μB too high where those are about 2 μB or less. Plain r²SCAN also gives moments, small or large, to many metals that have no magnetic order."], "caution": "Some of these results are doubtful; see the notes after them.", "values": {"magnetic_order": "antiferromagnetic", "kind_of_order_is_decided_in_this_method": true, "net_moment_μB_per_formula_unit": 0.0, "site_moments_μB": {"Hf": [0.04, -0.04], "Co": [1.35, -1.35]}, "with_spin_orbit": {"sizes_of_spin_moments_μB": {"Co": 1.34}}, "without_it_on_the_same_k_points": {"sizes_of_spin_moments_μB": {"Co": 1.34}}, "list_of_orders": [{"order": "the ground state's order (spins opposed in none of the Co–Co pairs at 2.40 Å, none at 3.31 Å, all at 4.05 Å and none at 4.09 Å)", "energy_meV_per_magnetic_atom": -24}, {"order": "spins opposed in none of the Co–Co pairs at 2.40 Å, none at 3.31 Å, half at 4.05 Å and none at 4.09 Å", "energy_meV_per_magnetic_atom": -11.3}, {"order": "parallel spins", "energy_meV_per_magnetic_atom": 0}, {"order": "spins opposed in none of the Co–Co pairs at 2.40 Å, all at 3.31 Å, all at 4.05 Å and all at 4.09 Å", "energy_meV_per_magnetic_atom": 30}, {"order": "spins opposed in all of the Co–Co pairs at 2.40 Å, none at 3.31 Å, half at 4.05 Å and all at 4.09 Å", "energy_meV_per_magnetic_atom": 114}]}, "structure": {"cell": {"a": 7.177, "c": 3.298}, "sites": [["Hf", "4g", 0.1699, 0.6699, 0], ["Co", "4h", 0.3809, 0.8809, 0.5], ["In", "2b", 0, 0, 0.5]], "relaxed_in": "r²SCAN", "starting_structure": "a calculated one from the Open Quantum Materials Database"}, "ground_state": {"method": "r²SCAN", "program": "dft", "energy_above_hull_meV_per_atom": 37}, "notes_on_the_results": {"notes": ["By their coarse meshes of k-points, the list's energies can be several meV off.", "Spins are parallel out to 3.30 Å, and opposed in all of the Co–Co pairs at 4.05 Å and in none at 4.09 Å. The spins form (100) layers 1.7 to 1.9 Å apart, two up and two down.", "This is the lowest state found from 12 collinear starts. The list's distances and energies, per Co, are from rougher runs with fewer k-points, on the structure relaxed from parallel spins. With the two compared states relaxed and with the full k-points, this state lies 24 meV per Co below parallel spins. The list leaves out further states, from +37 up."]}}